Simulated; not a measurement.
{"formula": "C18H14ClN3", "space_group": "P-1", "property": "effective masses", "method": {"name": "r²SCAN+rVV10 without spin–orbit coupling or phonons, as the bare bands' conductivity masses, averaged over each edge's carriers at 300 K", "program": "The DFT code and BoltzTraP2 26.3.1"}, "notes": ["A carrier's mass is the harmonic mean over directions.", "The distance to the next band is the least at one k-point, among the states within 0.1 eV of the edge.", "A density-of-states mass gives the effective density of states at 300 K, and can lie under the conductivity mass where a band isn't parabolic.", "Values are capped at 50 mₑ. A heavier mass is only rough, and the interpolation's noise can make it far too light.", "Coordinates of k are in the reciprocal axes of the conventional cell.", "The remaining notes are on the crystal's structure and ground state.", "In a crystal of molecules, the gap in r²SCAN+rVV10 was typically 35 to 45% narrower than by G₀W₀ in our tests."], "values": {"electron_mass_mₑ": 26, "electron_masses_by_direction_mₑ": {"at 13° from the normal to the ab plane": 16, "at 20° from [1−1−1]": 31, "at 19° from the normal to the ac plane": "over 50"}, "electron_density_of_states_mass_mₑ": 12, "effective_density_of_conduction_states_at_300_K_per_cm3": 1.1e+21, "conduction_bottom_at": "zone-boundary point k = (0, 0.5, −0.5)", "distance_to_the_next_conduction_band_eV": 0.01, "hole_mass_mₑ": 3.8, "hole_masses_by_direction_mₑ": {"at 6° from b": 2.2, "at 16° from a": 3.1, "at 2° from the normal to the ab plane": "over 50"}, "hole_density_of_states_mass_mₑ": 4.0, "effective_density_of_valence_states_at_300_K_per_cm3": 2e+20, "valence_top_at": "zone-boundary point k = (0, 0.5, 0)", "distance_to_the_next_valence_band_eV": 0.25}, "structure": {"cell": {"a": 9.293, "b": 9, "c": 9.41, "alpha": 90.49, "beta": 108.14, "gamma": 100.33}, "sites": [["C", "2i", 0.0065, 0.3109, 0.0829], ["C", "2i", 0.108, 0.8159, 0.8937], ["C", "2i", 0.1175, 0.9123, 0.23], ["C", "2i", 0.1419, 0.8584, 0.7658], ["C", "2i", 0.1501, 0.8896, 0.3817], ["C", "2i", 0.2273, 0.8939, 0.1633], ["C", "2i", 0.2337, 0.4142, 0.7907], ["C", "2i", 0.2573, 0.991, 0.803], ["C", "2i", 0.2893, 0.8488, 0.4593], ["C", "2i", 0.2945, 0.0276, 0.9549], ["C", "2i", 0.2953, 0.5219, 0.9109], ["C", "2i", 0.2926, 0.4252, 0.6702], ["C", "2i", 0.3899, 0.8303, 0.3808], ["C", "2i", 0.3981, 0.156, 0.0455], ["C", "2i", 0.4073, 0.2206, 0.1832], ["C", "2i", 0.4138, 0.6386, 0.9065], ["C", "2i", 0.4113, 0.5392, 0.6642], ["C", "2i", 0.4739, 0.6488, 0.7845], ["H", "2i", 0.0114, 0.9461, 0.1657], ["H", "2i", 0.0427, 0.6304, 1.0166], ["H", "2i", 0.0474, 0.3921, 0.1802], ["H", "2i", 0.0672, 0.9047, 0.4374], ["H", "2i", 0.1069, 0.272, 0.0689], ["H", "2i", 0.0872, 0.7976, 0.6576], ["H", "2i", 0.1425, 0.3205, 0.7903], ["H", "2i", 0.2537, 0.513, 1.0065], ["H", "2i", 0.3058, 0.0567, 0.7278], ["H", "2i", 0.3205, 0.8305, 0.5777], ["H", "2i", 0.3355, 0.1811, 0.251], ["H", "2i", 0.4523, 0.5448, 0.5684], ["H", "2i", 0.4994, 0.7968, 0.4364], ["H", "2i", 0.4652, 0.7894, 0.0985], ["N", "2i", 0.2016, 0.9196, 0.0094], ["N", "2i", 0.3602, 0.8517, 0.235], ["N", "2i", 0.494, 0.7579, 0.0076], ["Cl", "2i", 0.2127, 0.2879, 0.5194]], "relaxed_in": "r²SCAN+rVV10", "starting_structure": "a measured one from the Crystallography Open Database"}, "ground_state": {"method": "r²SCAN+rVV10", "program": "dft", "energy_above_hull_meV_per_atom": 230, "magnetic_order": "none"}, "notes_on_the_results": {"notes": ["Electrons, whose edge lies at the zone-boundary point k = (0, 0.5, −0.5): 15.9 mₑ at 13° from the normal to the ab plane, 30.6 at 20° from [1−1−1] and 51 at 19° from the normal to the ac plane, with a harmonic mean of 26.0. Their density-of-states mass, with all bands and valleys, is 12.3 mₑ. At the edge's own wavevector, the next band lies 0.04 eV higher. Among the states within 0.1 eV of the edge, that vertical distance falls to about 0.01 eV.", "Holes, whose edge lies at the zone-boundary point k = (0, 0.5, 0): 2.21 mₑ at 6° from b, 3.14 at 16° from a and 54 at 2° from the normal to the ab plane, with a harmonic mean of 3.80. Their density-of-states mass, with all bands and valleys, is 4.04 mₑ. At the edge's own wavevector, the next band lies 0.48 eV lower. Among the states within 0.1 eV of the edge, that vertical distance falls to about 0.25 eV."], "on_the_method": {"known_error": "We have no test on crystals of molecules or on bands as narrow as its electrons' and holes', whose masses depend strongly on the functional, and whose real carriers often hop as small polarons."}}, "run_times": {"this_property": ["r²SCAN+rVV10 single point with band energies, 4 runs (72 atoms, 18 k-points): from 19 s (bands at 50 k-points) to 1.9 min (bands at 320 k-points) on 16 vCPUs, summing to 5.2 min.", "BoltzTraP2, band interpolation and Boltzmann transport (72 atoms, 6 bands, 303 irreducible k-points): 2 s on 4 vCPUs (AMD EPYC).", "Together these used 84 vCPU-minutes."]}}